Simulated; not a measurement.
{"formula": "RbTl3In2Br6", "space_group": "C2/m", "property": "effective masses", "method": {"name": "r²SCAN+rVV10 without spin–orbit coupling or phonons, as the bare bands' conductivity masses, averaged over each edge's carriers at 300 K", "program": "The DFT code and BoltzTraP2 26.3.1", "known_error": "In our tests against HSE06 with spin–orbit coupling, r²SCAN's mean masses were 8% off for the electrons of 12 semiconductors and 13% off for the holes of nine, which were mostly too light."}, "notes": ["A carrier's mass is the harmonic mean over directions.", "The distance to the next band is the least at one k-point, among the states within 0.1 eV of the edge.", "Spin–orbit coupling on its heavy atoms can change the masses markedly.", "Coordinates of k are in the reciprocal axes of the conventional cell.", "The remaining notes are on the crystal's structure and ground state.", "Without spin–orbit coupling, the gap in r²SCAN+rVV10 of a halide of Tl or Pb is typically about 10% too narrow.", "With spin–orbit coupling a gap in r²SCAN+rVV10 is usually too narrow, so it needn't be nearer the real one than the gap without."], "structure": {"cell": {"a": 8.116, "b": 14.037, "c": 8.119, "beta": 109.44}, "sites": [["Rb", "2a", 0, 0, 0], ["Tl", "2d", 0, 0.5, 0.5], ["Tl", "4h", 0, 0.1641, 0.5], ["In", "4g", 0, 0.3324, 0], ["Br", "4i", 0.2591, 0, 0.7543], ["Br", "8j", 0.2455, 0.3304, 0.7473]], "relaxed_in": "r²SCAN+rVV10", "starting_structure": "a calculated one from the Alexandria database"}, "values": {"electron_mass_mₑ": 0.42, "electron_masses_by_direction_mₑ": {"at 15° from c": 0.38, "along b": 0.43, "at 15° from the normal to the bc plane": 0.45}, "electron_density_of_states_mass_mₑ": 0.56, "effective_density_of_conduction_states_at_300_K_per_cm3": 1.1e+19, "conduction_bottom_at": "zone-boundary point k = (0, 1, 0)", "distance_to_the_next_conduction_band_eV": 0.68, "hole_mass_mₑ": 0.63, "hole_masses_by_direction_mₑ": {"at 3° from [10−1]": 0.49, "at 3° from [101]": 0.63, "along b": 0.93}, "hole_density_of_states_mass_mₑ": 1.1, "effective_density_of_valence_states_at_300_K_per_cm3": 3e+19, "valence_top_at": "Γ", "distance_to_the_next_valence_band_eV": 0.28}, "ground_state": {"method": "r²SCAN+rVV10", "program": "dft", "energy_above_hull_meV_per_atom": 50, "magnetic_order": "none"}, "run_times": {"this_property": ["r²SCAN+rVV10 single point with band energies, 6 runs (12 atoms, 3×3×3 k-mesh): from 9 s (bands at 39 k-points) to 44 s (bands at 320 k-points) on 16 vCPUs (Intel Xeon), summing to 2.1 min.", "BoltzTraP2, band interpolation and Boltzmann transport (12 atoms, 3 bands, 552 irreducible k-points): 17 s on 4 vCPUs (AMD EPYC).", "Together these used 36 vCPU-minutes."]}}